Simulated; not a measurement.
{"material": "I4₁md NbP(103) on P6₃/mcm Zr₅Al₃C(10-11)", "family": "joints between two conductors", "design": {"substrate": "Zr5Al3C", "film": "NbP", "fit": 1}, "method": "One abrupt interface between two stoichiometric slabs in vacuum, at 0 K, with the film strained to the substrate. Indices are on the axes of each space group's standard setting. Each crystal was relaxed beforehand in r²SCAN+rVV10 in VASP. The learned potential PET-MAD ranked its faces and endings, and with D3 chose the arrangement, and but for magnetic metals and some other magnets set the film's thinning and inner displacements and each slab's far face, which DFT holds as they are. r²SCAN+rVV10 in our DFT code (PAW, 480 eV, dipole correction) relaxed up to 6 Å on each side of the interface, and the same atoms of each slab alone, for up to three pairs of endings. The values are those of the pair with the highest work of separation less the cost of its two cuts, which is the potential's less what the bare slabs gain in DFT.", "check_against_measurements": {"summary": "The works were compared with published values for 30 pairs. The 6 pairs of solid elements, whose values rest on estimated surface energies, were 0.27 J/m² off (root mean square), but the 24 of a metal on a carbide, nitride or boride, mostly measured as liquid drops and then raised by 28% (the median by which the solid metals' calculated surface energies exceed their liquids' measured surface tensions), were 1.3 J/m² too high on average, and their differences hardly beat predicting none (1.15 against 1.26 J/m²). The work functions of 41 faces, nearly all of elements, were 0.31 eV off, and 0.11 eV too low on average. Works between other compounds, and the distance, are unchecked. About a fifth of the library was added after this comparison: most of its magnets, ordered alloys and semimetals, every crystal of over 24 atoms, and those with Pr, Nd or a noble gas.", "properties": {"work of separation": {"bar": "missed, with an error in a change of 1.18 J/m², against a bar of 0.45 and 1.44 for predicting no change", "least_change_taken_as_resolved": "1.45 J/m²"}, "contact potential": {"bar": "missed, with an error in a change of 0.41 eV, against a bar of 0.30 and 0.82 for predicting no change", "least_change_taken_as_resolved": "0.45 eV"}}}, "warnings": ["Nothing tests whether the two crystals would react, or whether this interface could be grown. Other faces, endings or oxygen contents can give very different values."], "substrate": {"formula": "Zr5Al3C", "space_group": "P6_3/mcm", "lattice_lengths_A": [8.297, 8.297, 5.617], "face": "(10-11)", "cells_in_the_ending": 1, "outer_planes_before_relaxing": "Zr₂C, ZrAl at 0.8 Å, ZrAl at 1.2 Å, ZrAl at 1.6 Å", "bare_work_function_eV": 3.41}, "film": {"formula": "NbP", "space_group": "I4_1md", "lattice_lengths_A": [3.334, 3.334, 11.399], "face": "(103)", "cells_in_the_ending": 1, "outer_planes_before_relaxing": "P, NbP at 0.6 Å, Nb at 1.3 Å, P at 2.5 Å", "note": "The lattice lengths are the unstrained crystal's, and the bare levels the strained film's.", "bare_work_function_eV": 4.99}, "fit": "6 cells of NbP(103) on 2 of Zr₅Al₃C(10-11), with [010] along [11-2-3], in 151.3 Å² and 228 atoms; the film is strained by +0.6% and −0.8% in the plane and +0.1% along its normal", "values": {"work_of_separation_J_per_m2": 3.14, "shortest_distance_across_A": 1.84, "contact_potential_eV": 1.58}, "standard_errors": {"work_of_separation_J_per_m2": 0.05, "contact_potential_eV": 0.19, "shortest_distance_across_A": 0.21}, "definitions": {"work_of_separation_J_per_m2": "The energy to part the interface into two relaxed slabs, with the film still strained.", "shortest_distance_across_A": "The shortest distance between an atom of the substrate and one of the film.", "contact_potential_eV": "The film's work function less the substrate's, on the bare faces that join.", "standard_errors": "Rough allowances for tied endings, a field in a slab, charge in r²SCAN's bands or a semimetal's gap on the k-mesh. They aren't statistical, and leave out the method's own error."}, "search": ["the learned potential PET-MAD, with D3's dispersion, relaxed 48 placings of 3 pairs of endings, and has a work of separation of 3.42 J/m² for this one", "Zr₅Al₃C ends, before relaxing and in one cell of its face, in Zr₂C, ZrAl at 0.8 Å, ZrAl at 1.2 Å, ZrAl at 1.6 Å", "NbP ends, before relaxing and in one cell of its face, in P, NbP at 0.6 Å, Nb at 1.3 Å, P at 2.5 Å"], "other_endings": ["in the same DFT with Zr₅Al₃C ending in ZrAl, ZrAl at 0.4 Å, ZrAl at 0.8 Å, Zr₂C at 1.5 Å, which ranks 0.09 J/m² behind: contact potential +1.20 eV and work of separation 3.04 J/m² (its joined cell's furthest atom, of Al, moved 2.03 Å; less sure, for a rearranged joined cell)", "in the same DFT with Zr₅Al₃C ending in ZrAl, Zr₂C at 0.7 Å, ZrAl at 1.4 Å, ZrAl at 1.8 Å, which ranks 0.14 J/m² behind: contact potential +1.31 eV and work of separation 3.01 J/m² (its joined cell's furthest atom, of C, moved 1.07 Å)", "another pair of endings ties with the first, in this ranking or in the potential's alone, so its values could have come first"], "bonding": "shortest distance across 1.84 Å (P–C, the film's atom first); contacts within 1.17 times their covalent radii and 0.7 Å of both atoms' shortest: P–C 1.3 per nm² at 1.84–1.88 Å, Nb–C 1.3 per nm² at 2.25–2.26 Å, P–Al 2.6 per nm² at 2.38–2.59 Å, P–Zr 11.9 per nm² at 2.48–3.25 Å, Nb–Zr 5.3 per nm² at 2.85–3.27 Å, Nb–Al 2.0 per nm² at 3.00–3.27 Å", "structure": {"cell_A": [[-4.148, 9.12, 0.0], [-12.445, -9.12, 0.0], [0.0, 0.0, 38.4]], "symbols": "Al Zr Zr Al Zr Al Zr C Zr Al Zr Zr Al Zr Al Zr C Zr Al Zr Zr Al Zr Al Zr C Zr Al Zr Zr Al Zr Al Zr C Zr Al Zr Zr Al Zr Al Zr C Zr Al Zr Zr Al Zr Al Zr C Zr Al Zr Zr Al Zr Al Zr C Zr Al Zr Zr Al Zr Al Zr C Zr Al Zr Zr Al Zr Al Zr C Zr Al Zr Zr Al Zr Al Zr C Zr Al Zr Zr Al Zr Al Zr C Zr Al Zr Zr Al Zr Al Zr C Zr Nb Nb P P Nb Nb P P Nb Nb P P Nb Nb P P Nb Nb P P Nb Nb P P Nb Nb P P Nb Nb P P Nb Nb P P Nb Nb P P Nb Nb P P Nb Nb P P Nb Nb P P Nb Nb P P Nb Nb P P Nb Nb P P Nb Nb P P Nb Nb P P Nb Nb P P Nb Nb P P Nb Nb P P Nb Nb P P Nb Nb P P Nb Nb P P Nb Nb P P Nb Nb P P Nb Nb P P Nb Nb P P Nb Nb P P Nb Nb P P", "substrate_atoms": 108, "positions_from_the_learned_potential_A": [[-2.43, 4.31, 7.16], [-4.04, 6.79, 7.02], [-6.08, 0.33, 7.56], [-0.71, 0.32, 7.52], [-12.39, -5.99, 7.57], [-10.79, -3.69, 7.88], [-3.16, 1.65, 8.49], [-12.51, -0.31, 8.4], [-13.37, -2.52, 8.59], [-5.86, 2.76, 9.11], [-4.17, 5.14, 9.17], [-10.62, -1.3, 9.51], [-15.82, -1.23, 9.52], [-12.48, -7.6, 9.97], [-14.09, -5.24, 9.82], [-13.4, -0.02, 10.63], [-12.47, -2.14, 10.66], [-11.53, -4.3, 10.77], [-2.49, 0.91, 11.36], [-4.11, 3.31, 11.34], [-14.31, -3.06, 11.77], [-4.97, 6.06, 11.77], [-4.15, 8.81, 12.13], [-6.63, 2.06, 12.2], [-11.52, -1.8, 12.76], [-12.45, -3.93, 12.87], [-13.37, -6.06, 12.99], [-14.11, -0.8, 13.54], [-4.15, 1.57, 13.61], [-10.59, -4.8, 13.98], [-3.32, 4.32, 13.98], [-4.27, 7.06, 14.34], [-1.68, 0.3, 14.38], [-13.36, -3.55, 14.92], [-12.42, -5.72, 15.06], [-7.34, 1.3, 15.12], [-10.79, -2.65, 15.9], [-12.36, -0.24, 15.8], [-1.87, 2.49, 16.1], [-4.95, 2.58, 16.11], [-4.2, 5.33, 16.45], [-14.95, -1.44, 16.45], [-11.49, -5.33, 17.12], [-12.49, -7.49, 17.36], [-9.23, -0.44, 17.25], [-14.14, -4.35, 17.52], [-12.7, -2.07, 18.04], [-6.31, 0.84, 18.22], [-3.3, 0.76, 18.58], [-4.2, 3.45, 18.69], [-10.08, -3.11, 18.66], [-13.55, -6.5, 19.17], [-8.17, -0.07, 19.39], [-3.05, 6.35, 19.24], [-6.57, -4.81, 7.16], [-8.19, -2.33, 7.02], [-14.38, 0.33, 7.56], [-9.0, 0.32, 7.52], [-8.24, 3.13, 7.57], [-6.64, 5.43, 7.88], [-11.46, 1.65, 8.49], [-4.21, -0.31, 8.4], [-5.07, -2.52, 8.59], [-10.01, -6.36, 9.11], [-8.32, -3.98, 9.17], [-2.32, -1.3, 9.51], [-7.53, -1.23, 9.52], [-8.34, 1.52, 9.97], [-9.94, 3.88, 9.82], [-5.11, -0.02, 10.63], [-4.17, -2.14, 10.66], [-7.38, 4.82, 10.77], [-10.78, 0.91, 11.36], [-8.26, -5.81, 11.34], [-6.01, -3.06, 11.77], [-9.12, -3.06, 11.77], [-8.3, -0.31, 12.13], [-10.78, -7.06, 12.2], [-3.22, -1.8, 12.76], [-8.3, 5.19, 12.87], [-9.23, 3.06, 12.99], [-5.81, -0.8, 13.54], [-12.45, 1.57, 13.61], [-6.44, 4.32, 13.98], [-7.47, -4.8, 13.98], [-8.38, -2.04, 14.35], [-9.96, 0.37, 14.36], [-5.08, -3.58, 15.02], [-8.29, 3.44, 15.1], [-11.52, -7.83, 15.18], [-6.71, 6.56, 15.92], [-4.06, -0.14, 15.89], [-10.17, 2.55, 16.22], [-13.22, 2.46, 16.35], [-8.22, -3.87, 16.58], [-6.54, -1.44, 16.49], [-7.36, 3.77, 17.21], [-8.23, 1.63, 17.19], [-0.92, -0.48, 17.52], [-9.93, 4.77, 18.16], [-4.18, -1.97, 18.33], [-14.82, 0.67, 18.35], [-11.78, 0.77, 18.39], [-8.38, -5.53, 19.07], [-5.77, 5.93, 18.66], [-9.23, 1.86, 19.23], [-16.08, -0.55, 19.77], [-7.45, -2.12, 19.21], [-5.61, 2.92, 31.3], [-8.64, 1.56, 30.88], [-4.6, 5.21, 31.38], [-7.76, 3.79, 30.5], [-3.72, 3.76, 29.29], [-6.65, 2.46, 28.58], [-9.0, 1.44, 28.52], [-5.68, 4.71, 27.93], [-9.31, 3.13, 26.68], [-4.66, 3.34, 26.05], [-6.98, 2.34, 26.05], [-9.92, 1.02, 25.43], [-7.28, 4.03, 24.2], [-10.27, 2.71, 23.6], [-4.97, 3.26, 23.43], [-7.94, 1.94, 23.0], [-5.24, 5.0, 21.49], [-8.3, 3.68, 21.26], [-10.66, 2.79, 21.11], [-6.27, 2.82, 20.13], [-4.23, -0.12, 31.3], [-7.26, -1.48, 30.88], [-3.22, 2.17, 31.38], [-6.38, 0.75, 30.5], [-2.34, 0.72, 29.29], [-5.27, -0.58, 28.58], [-7.62, -1.6, 28.52], [-4.3, 1.67, 27.93], [-7.93, 0.09, 26.68], [-3.27, 0.3, 26.05], [-5.59, -0.7, 26.05], [-8.55, -2.0, 25.43], [-5.92, 1.0, 24.18], [-8.86, -0.33, 23.53], [-3.62, 0.26, 23.5], [-6.53, -1.13, 22.98], [-3.96, 1.91, 21.49], [-6.93, 0.6, 21.17], [-9.15, -0.5, 20.89], [-4.79, -0.32, 20.31], [-11.84, -1.64, 31.3], [-14.86, -3.0, 30.88], [-10.82, 0.65, 31.38], [-13.98, -0.77, 30.5], [-9.95, -0.8, 29.29], [-12.87, -2.1, 28.58], [-2.78, 6.0, 28.52], [-11.9, 0.15, 27.93], [-15.54, -1.43, 26.68], [-10.88, -1.22, 26.05], [-13.2, -2.22, 26.05], [-3.69, 5.58, 25.39], [-13.5, -0.57, 24.21], [-4.02, 7.27, 23.52], [-11.16, -1.35, 23.5], [-14.12, -2.65, 22.92], [-11.42, 0.39, 21.65], [-14.33, -0.89, 21.16], [-4.46, 7.52, 21.0], [-12.0, -1.73, 20.42], [-7.0, 5.96, 31.3], [-10.02, 4.61, 30.88], [-1.84, -0.87, 31.38], [-4.99, -2.29, 30.5], [-5.11, 6.8, 29.29], [-8.03, 5.5, 28.58], [-10.38, 4.48, 28.52], [-2.91, -1.37, 27.93], [-6.55, -2.95, 26.68], [-6.04, 6.38, 26.05], [-8.36, 5.38, 26.05], [-7.17, -5.05, 25.45], [-4.52, -2.03, 24.2], [-7.51, -3.38, 23.6], [-6.34, 6.28, 23.48], [-9.33, 4.96, 23.1], [-2.67, -1.14, 21.64], [-5.46, -2.57, 21.25], [-7.74, -3.7, 21.12], [-7.38, 5.82, 20.39], [-10.45, -4.68, 31.3], [-13.48, -6.04, 30.88], [-9.44, -2.39, 31.38], [-12.6, -3.81, 30.5], [-8.56, -3.84, 29.29], [-11.49, -5.14, 28.58], [-1.4, 2.96, 28.52], [-10.52, -2.89, 27.93], [-14.15, -4.47, 26.68], [-9.5, -4.26, 26.05], [-11.82, -5.26, 26.05], [-2.32, 2.57, 25.39], [-12.15, -3.59, 24.18], [-2.64, 4.23, 23.45], [-9.85, -4.34, 23.59], [-12.74, -5.69, 22.89], [-10.06, -2.76, 21.64], [-13.02, -3.93, 21.06], [-2.85, 4.17, 20.86], [-10.81, -4.96, 20.26], [-13.22, 1.4, 31.3], [-16.24, 0.04, 30.88], [-8.06, -5.43, 31.38], [-11.21, -6.85, 30.5], [-11.33, 2.24, 29.29], [-14.26, 0.94, 28.58], [-4.16, 9.04, 28.52], [-9.14, -5.93, 27.93], [-12.77, -7.51, 26.68], [-12.26, 1.82, 26.05], [-14.58, 0.82, 26.05], [-0.94, -0.5, 25.41], [-10.76, -6.62, 24.21], [-1.27, 1.19, 23.54], [-12.56, 1.63, 23.59], [-15.5, 0.37, 23.05], [-8.84, -5.79, 21.87], [-11.65, -7.22, 21.19], [-1.64, 1.04, 21.06], [-13.41, 1.34, 20.41]], "relaxed_positions_A": [[-2.43, 4.31, 7.16], [-4.04, 6.79, 7.02], [-6.08, 0.33, 7.56], [-0.71, 0.32, 7.52], [-12.39, -5.99, 7.57], [-10.79, -3.69, 7.88], [-3.16, 1.65, 8.49], [-12.51, -0.31, 8.4], [-13.37, -2.52, 8.59], [-5.86, 2.76, 9.11], [-4.17, 5.14, 9.17], [-10.62, -1.3, 9.51], [-15.82, -1.23, 9.52], [-12.48, -7.6, 9.97], [-14.09, -5.24, 9.82], [-13.4, -0.02, 10.63], [-12.47, -2.14, 10.66], [-11.53, -4.3, 10.77], [-2.49, 0.91, 11.36], [-4.11, 3.31, 11.34], [-14.31, -3.06, 11.77], [-4.97, 6.06, 11.77], [-4.15, 8.81, 12.13], [-6.63, 2.06, 12.2], [-11.52, -1.8, 12.76], [-12.45, -3.93, 12.87], [-13.37, -6.06, 12.99], [-14.11, -0.8, 13.54], [-4.15, 1.57, 13.61], [-10.59, -4.8, 13.98], [-3.32, 4.32, 13.98], [-4.3, 7.08, 14.33], [-1.68, 0.34, 14.37], [-13.36, -3.57, 15.0], [-12.42, -5.69, 15.1], [-7.33, 1.31, 15.12], [-10.79, -2.68, 15.96], [-12.31, -0.24, 15.86], [-1.87, 2.55, 16.1], [-4.94, 2.58, 16.13], [-4.07, 5.3, 16.53], [-14.95, -1.34, 16.37], [-11.49, -5.35, 17.21], [-12.44, -7.55, 17.23], [-9.22, -0.42, 17.2], [-14.1, -4.47, 17.91], [-12.77, -2.09, 18.03], [-6.31, 0.81, 18.24], [-3.34, 0.68, 18.54], [-4.16, 3.42, 18.76], [-10.15, -3.11, 18.72], [-13.48, -6.98, 19.07], [-8.16, -0.05, 19.45], [-3.13, 6.61, 19.18], [-6.57, -4.81, 7.16], [-8.19, -2.33, 7.02], [-14.38, 0.33, 7.56], [-9.0, 0.32, 7.52], [-8.24, 3.13, 7.57], [-6.64, 5.43, 7.88], [-11.46, 1.65, 8.49], [-4.21, -0.31, 8.4], [-5.07, -2.52, 8.59], [-10.01, -6.36, 9.11], [-8.32, -3.98, 9.17], [-2.32, -1.3, 9.51], [-7.53, -1.23, 9.52], [-8.34, 1.52, 9.97], [-9.94, 3.88, 9.82], [-5.11, -0.02, 10.63], [-4.17, -2.14, 10.66], [-7.38, 4.82, 10.77], [-10.78, 0.91, 11.36], [-8.26, -5.81, 11.34], [-6.01, -3.06, 11.77], [-9.12, -3.06, 11.77], [-8.3, -0.31, 12.13], [-10.78, -7.06, 12.2], [-3.22, -1.8, 12.76], [-8.3, 5.19, 12.87], [-9.23, 3.06, 12.99], [-5.81, -0.8, 13.54], [-12.45, 1.57, 13.61], [-6.44, 4.32, 13.98], [-7.47, -4.8, 13.98], [-8.41, -2.04, 14.39], [-9.95, 0.39, 14.36], [-5.08, -3.57, 14.98], [-8.29, 3.44, 15.1], [-11.51, -7.81, 15.12], [-6.68, 6.49, 15.93], [-4.05, -0.22, 15.87], [-10.16, 2.57, 16.18], [-13.23, 2.48, 16.32], [-8.23, -3.91, 16.6], [-6.55, -1.44, 16.49], [-7.35, 3.75, 17.2], [-8.22, 1.63, 17.22], [-0.98, -0.5, 17.3], [-9.94, 4.75, 18.16], [-4.2, -2.01, 18.35], [-14.8, 0.71, 18.31], [-11.76, 0.61, 18.54], [-8.36, -5.55, 19.08], [-5.78, 5.9, 18.67], [-9.23, 1.89, 19.21], [-16.1, -0.22, 19.9], [-7.49, -2.14, 19.2], [-5.53, 2.99, 31.36], [-8.56, 1.64, 30.95], [-4.52, 5.28, 31.45], [-7.68, 3.86, 30.57], [-3.64, 3.83, 29.35], [-6.57, 2.53, 28.64], [-8.92, 1.52, 28.59], [-5.6, 4.79, 28.0], [-9.23, 3.2, 26.75], [-4.57, 3.42, 26.12], [-6.9, 2.41, 26.12], [-9.84, 1.09, 25.49], [-7.22, 4.11, 24.25], [-10.19, 2.78, 23.64], [-4.91, 3.32, 23.47], [-7.85, 2.02, 23.04], [-5.21, 5.06, 21.59], [-8.25, 3.72, 21.25], [-10.61, 2.79, 21.15], [-6.24, 2.84, 20.11], [-4.15, -0.05, 31.36], [-7.17, -1.4, 30.95], [-3.14, 2.24, 31.45], [-6.29, 0.82, 30.57], [-2.26, 0.79, 29.35], [-5.18, -0.51, 28.64], [-7.54, -1.52, 28.59], [-4.21, 1.75, 28.0], [-7.85, 0.16, 26.75], [-3.19, 0.38, 26.12], [-5.51, -0.63, 26.12], [-8.47, -1.92, 25.49], [-5.85, 1.07, 24.25], [-8.78, -0.26, 23.59], [-3.53, 0.32, 23.57], [-6.46, -1.05, 23.04], [-3.9, 1.97, 21.56], [-6.89, 0.64, 21.18], [-9.13, -0.45, 20.96], [-4.72, -0.25, 20.37], [-11.75, -1.57, 31.36], [-14.78, -2.92, 30.95], [-10.74, 0.72, 31.45], [-13.9, -0.7, 30.57], [-9.86, -0.73, 29.35], [-12.79, -2.03, 28.64], [-2.7, 6.08, 28.59], [-11.82, 0.23, 28.0], [-15.46, -1.36, 26.75], [-10.8, -1.14, 26.12], [-13.12, -2.15, 26.12], [-3.61, 5.65, 25.45], [-13.43, -0.52, 24.25], [-3.93, 7.35, 23.59], [-11.08, -1.29, 23.55], [-14.03, -2.6, 22.9], [-11.38, 0.43, 21.7], [-14.32, -0.82, 21.16], [-4.39, 7.63, 21.09], [-11.98, -1.66, 20.39], [-6.91, 6.03, 31.36], [-9.94, 4.68, 30.95], [-1.75, -0.8, 31.45], [-4.91, -2.22, 30.57], [-5.03, 6.87, 29.35], [-7.95, 5.57, 28.64], [-10.3, 4.56, 28.59], [-2.83, -1.29, 28.0], [-6.47, -2.88, 26.75], [-5.96, 6.46, 26.12], [-8.28, 5.45, 26.12], [-7.09, -4.98, 25.5], [-4.45, -1.96, 24.26], [-7.43, -3.3, 23.65], [-6.26, 6.37, 23.55], [-9.25, 5.04, 23.1], [-2.6, -1.05, 21.71], [-5.44, -2.45, 21.23], [-7.71, -3.64, 21.18], [-7.32, 5.91, 20.48], [-10.37, -4.61, 31.36], [-13.4, -5.96, 30.95], [-9.36, -2.32, 31.45], [-12.52, -3.74, 30.57], [-8.48, -3.77, 29.35], [-11.41, -5.07, 28.64], [-1.31, 3.04, 28.59], [-10.44, -2.81, 28.0], [-14.07, -4.4, 26.75], [-9.41, -4.18, 26.12], [-11.74, -5.19, 26.12], [-2.25, 2.65, 25.46], [-12.09, -3.52, 24.23], [-2.58, 4.3, 23.49], [-9.77, -4.27, 23.64], [-12.67, -5.6, 22.91], [-10.01, -2.7, 21.69], [-12.96, -3.93, 20.93], [-2.86, 4.3, 20.86], [-10.66, -4.89, 20.36], [-13.14, 1.47, 31.36], [-16.16, 0.12, 30.95], [-7.98, -5.36, 31.45], [-11.13, -6.78, 30.57], [-11.25, 2.31, 29.35], [-14.17, 1.01, 28.64], [-4.08, 9.12, 28.59], [-9.05, -5.85, 28.0], [-12.69, -7.44, 26.75], [-12.18, 1.9, 26.12], [-14.5, 0.89, 26.12], [-0.86, -0.43, 25.49], [-10.69, -6.55, 24.26], [-1.17, 1.27, 23.65], [-12.47, 1.7, 23.66], [-15.41, 0.46, 23.09], [-8.76, -5.74, 21.91], [-11.57, -7.13, 21.18], [-1.59, 1.17, 21.29], [-13.35, 1.38, 20.43]], "largest_force_eV_per_A": 0.06}, "run_times": ["structure search with the learned potential PET-MAD and D3 (228 atoms): 573 s on 16 vCPUs (AMD EPYC).", "r²SCAN+rVV10 relaxation of a slab in our DFT code, 7 runs (108 to 228 atoms): 160 to 1,659 s each on 16 vCPUs (AMD EPYC, Intel Xeon).", "r²SCAN+rVV10 single point of a slab in our DFT code, 3 runs (228 atoms): 172 to 384 s each on 60 vCPUs (AMD EPYC).", "r²SCAN+rVV10 single point of a slab in our DFT code, 4 runs (108 to 120 atoms): 84 to 127 s each on 16 vCPUs (AMD EPYC, Intel Xeon)."]}